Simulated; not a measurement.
{"formula": "BaHfS3", "space_group": "P4/mbm", "property": "orbital make-up of the electronic states", "method": {"name": "r²SCAN, with Löwdin's projections of the states", "program": "our DFT code", "known_error": "In our tests on 61 crystals, our DFT code and VASP agreed within 0.05 eV on a centre and 1 point on a share nine times in ten, but another choice of orbitals often changes a share by 10 to 60% of itself, and typically moves a centre by 0.1 eV, or by 0.3 for an early metal's d and 0.7 for a metal's p."}, "notes": ["Our DFT code projects the states on free atoms' orbitals, made orthogonal by Löwdin's method, and our own script averages over energy, so counts and shares are approximate.", "A shell's centre is the mean energy of the middle 80% of its filled states, over all its element's atoms, and its marks are the means around their 10% and 90% points. Its count includes its share of the bonds, so a formally empty shell has one too.", "Energies are from the valence-band top, and states are counted down to −17 eV. A shell may have gaps between its marks, so its centre is a mean and needn't be a level. Weight in a distant band can pull a mark far out, and the centre too.", "The shares of the highest filled and the lowest empty state are means over any states that are degenerate with them. Those within 0.3 eV can differ, since a flatter band nearby can outweigh that state.", "The rest of the states lies in shells that aren't named, such as most elements' outer s, or in no orbital, as between the atoms. Most metals' empty p shells aren't projected on, so their neighbours' counts and shares take in part of that weight.", "The empty d shell of Ba is projected on for the shares, and not for the counts.", "The d shell of Ba is wide enough to take in part of the neighbours' states, so its weight in the filled states can be too high.", "These states are calculated without spin–orbit coupling, which would split Ba 5p and Hf 5d.", "The remaining notes are on the crystal's structure and ground state.", "The gap in r²SCAN is typically 20 to 30% too narrow, by our tests."], "caution": "The crystal's structure or ground state is in some doubt; see the notes after the results.", "values": {"filled_shells": {"Ba 5p": {"electrons_per_atom": 6.0, "centre_eV": -12.39, "lower_mark_eV": -13.1, "upper_mark_eV": -11.5}, "Hf 5d": {"electrons_per_atom": 2.7, "centre_eV": null, "lower_mark_eV": null, "upper_mark_eV": -1.6}, "S 3p": {"electrons_per_atom": 4.9, "centre_eV": -2.22, "lower_mark_eV": -4.0, "upper_mark_eV": -0.6}}, "shares_within_0.3_eV_of_the_valence_band_top_percent": {"S 3p": 95, "Ba 5d": 3, "the rest": 1}, "shares_within_0.3_eV_of_the_conduction_band_bottom_percent": {"Hf 5d": 83, "Ba 5d": 9, "S 3p": 4, "the rest": 4}, "shares_of_the_highest_filled_state_percent": {"S 3p": 99, "the rest": 1}, "shares_of_the_lowest_empty_state_percent": {"Hf 5d": 85, "Ba 5d": 12, "the rest": 4}}, "structure": {"cell": {"a": 6.971, "c": 5.08}, "sites": [["Ba", "2c", 0, 0.5, 0.5], ["Hf", "2a", 0, 0, 0], ["S", "2b", 0, 0, 0.5], ["S", "4g", 0.2019, 0.7019, 0]], "relaxed_in": "r²SCAN", "starting_structure": "a calculated one from the Alexandria database"}, "ground_state": {"method": "r²SCAN", "program": "our DFT code", "energy_above_hull_meV_per_atom": 11, "magnetic_order": "none"}, "notes_on_the_results": {"notes": ["Part of Hf 5d lies far down, among the s bands, which pull its lower mark down to −11.8 eV, and can pull its centre too, which comes out at −3.95 eV, so neither is given as a value.", "The highest energy at which Ba 5p holds most of the states is −12.51 eV, with no empty range between that and the next filled states.", "The remaining notes are on the crystal's structure and ground state.", "The crystal lies 11 meV per atom above another structure of this formula, one from the Materials Project in space group Pnma."]}, "run_times": {"this_property": ["Our DFT code, r²SCAN single point with density of states, 2 runs (10 atoms, 80 k-points, 704-point k-mesh for the density of states): 12 s each on 16 vCPUs (AMD EPYC).", "Of these, the runs added for the analysis of the shells (methods run: r²SCAN) used 3.2 vCPU-minutes.", "Of these, the runs added for the analysis of the band edges (methods run: r²SCAN) used 3.2 vCPU-minutes.", "A calculation may also rest on runs that weren't added for it."]}}